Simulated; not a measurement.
{"formula": "CaAg11Zn", "space_group": "C2/m", "property": "pair of antisites", "of": {"defect": "Ag and Zn on each other's sites", "charge": 0}, "method": {"name": "r²SCAN supercell, relaxed in a fixed cell", "program": "dft", "known_error": "It wasn't checked against measurement; in our tests larger cells changed it by up to 0.52 eV, and may change it by more where the two atoms aren't neighbours or leave their sites."}, "notes": ["Two nearby atoms of unlike elements, from among Ag, Ca and Zn, were exchanged in a supercell of 52 atoms that repeats every 10.8 Å, and all atoms were relaxed in the fixed cell.", "An element's sites are numbered in the order in which the structure lists them."], "values": {"energy_to_exchange_two_nearby_atoms_eV": -0.03}, "structure": {"cell": {"a": 5.402, "b": 13.406, "c": 7.116, "beta": 110.1}, "sites": [["Ca", "2a", 0, 0, 0], ["Ag", "2c", 0, 0, 0.5], ["Ag", "4e", 0.25, 0.25, 0], ["Ag", "8j", 0.0968, 0.3932, 0.2212], ["Ag", "8j", 0.1655, 0.1757, 0.3533], ["Zn", "2d", 0, 0.5, 0.5]], "relaxed_in": "r²SCAN", "starting_structure": "a calculated one from the Alexandria database"}, "ground_state": {"method": "r²SCAN", "program": "dft", "energy_above_hull_meV_per_atom": 19, "magnetic_order": "none"}, "notes_on_the_results": {"notes": ["The cheapest pair that stays exchanged is Ag2–Zn (5.39 Å), whose exchange takes −0.03 eV. Since that is below zero, the crystal is lower with some atoms exchanged than in this order.", "The mean distance to the atoms that were nearest to each site goes from 2.81 to 2.76 Å with Zn on Ag2's site (10 Ag, which end at 2.64 to 2.89 Å) and from 2.77 to 2.82 Å with Ag on Zn's site (10 Ag, which end at 2.71 to 2.94 Å).", "A learned potential (PET-OMat) gave DFT its first guesses, and found no other low minimum by pushing the atoms around this pair, leaving aside any in which it goes back. Also relaxed: Ag2–Zn (4.73 Å), 0.03 eV higher; Ag1–Zn (2.70 Å), 0.13 eV higher; Ag3–Zn (2.64 Å), 0.17 eV higher; Ag4–Zn (2.93 Å), 0.46 eV higher; Ca–Zn (5.15 Å) from a pushed guess, 2.27 eV higher; Ca–Zn (5.15 Å) from its first guess, 2.89 eV higher. Part of that comparison is only on the relaxation's coarser k-points. Ca–Zn (3.65 Å) doesn't count, since on relaxing one of the two atoms goes back to its own site. Further pairs were relaxed only with that potential, which puts Ag4–Ca (3.34 Å), Ag3–Ca (3.41 Å), Ag3–Ca (3.38 Å) and 2 more higher, though it can misrank them."]}, "run_times": {"this_property": ["The learned potential PET-OMat, relaxations of a supercell with an antisite pair, 2 runs (52 atoms): 39 s (11 defect positions) and 51 s (1 defect position) on 16 vCPUs (Intel Xeon).", "r²SCAN relaxation in a fixed cell, 10 runs (52 atoms, 18 k-points): from 30 s (4 steps) to 1.9 min (7 steps) on 16 vCPUs, summing to 12 min.", "r²SCAN single point, 21 runs: from 51 s (52 atoms, 18 k-points, spin-polarised) to 5.4 min (52 atoms, 180 k-points) on 16 vCPUs, summing to 38 min.", "r²SCAN single point (13 atoms, 72 k-points): 18 s on 4 vCPUs (AMD EPYC).", "Together these used 14 vCPU-hours.", "Its runs, timed or not, include those on the perfect crystal."]}}